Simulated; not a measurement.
{"formula": "SrGaAtO6", "space_group": "P-31c", "property": "relaxed structure and formation energy", "method": {"name": "r²SCAN", "program": "our DFT code", "known_error": "On oxides and halides in our tests, it missed measured formation enthalpies by 0.07 eV per atom and volumes by 1% on average."}, "notes": ["A learned potential took the relaxation's first steps, and DFT finished it. No distortion of lower symmetry was looked for, except any that an order of spins or orbitals brings, so the crystal may be unstable against one.", "The values with spin–orbit coupling rest on a further run, with no atom moved. All the others leave it out. In our tests on six compounds, our DFT code and VASP differed by 0.01 eV per atom on average in the coupling's effect on the formation energy.", "The hull is built from a list of measured and predicted phases of these elements, in the same method. Most of those were relaxed by a learned potential and then loosely by DFT, which in a few left the potential's cell as it was.", "Our list of phases has no other structure of this formula, so none was compared.", "Nearly all the compounds of At from which the hull is built are copies of like elements' compounds, so a missing competing phase is likelier than usual.", "Spin–orbit coupling, left out unless a result names it, is strong in At. In our r²SCAN tests it raised four astatides' formation energies by 0.2 eV per At atom, lowered KAtF₄'s by as much, and narrowed the astatides' gaps by up to 0.9 eV.", "Astatine has no stable isotope, so this crystal is radioactive.", "The gap in r²SCAN is typically 20 to 30% too narrow, by our tests."], "structure": {"cell": {"a": 5.259, "c": 10.868}, "sites": [["Sr", "2b", 0, 0, 0], ["Ga", "2c", "1/3", "2/3", 0.25], ["At", "2d", "2/3", "1/3", 0.25], ["O", "12i", 0.001, 0.3776, 0.147]], "relaxed_in": "r²SCAN", "before_relaxation": {"source": "a guess, made by putting other elements into another crystal's structure, with its cell estimated from like compounds, by learned potentials and a fit to DFT's volumes", "space_group": "P-31c", "cell": {"a": 5.291, "c": 10.981}, "sites": [["Sr", "2b", 0, 0, 0], ["Ga", "2c", "1/3", "2/3", 0.25], ["At", "2d", "2/3", "1/3", 0.25], ["O", "12i", 0.0071, 0.3805, 0.1469]]}}, "values": {"formation_energy_eV_per_atom": -1.453, "energy_above_hull_meV_per_atom": 64, "band_gap_eV": 1.82, "gap_is_direct": false, "least_direct_gap_eV": 1.86, "density_g_per_cm3": 5.91, "volume_Å3_per_atom": 14.46, "magnetic_order": "none", "formation_energy_with_spin_orbit_eV_per_atom": -1.37, "band_gap_with_spin_orbit_eV": 1.86, "least_direct_gap_with_spin_orbit_eV": 1.89, "dimensions_of_bonding": 3, "is_polar": false, "nearest_neighbours_Å": {"Ga–O": 1.99, "At–O": 2.0, "Sr–O": 2.55}, "neighbours": {"Sr": "6 O at 2.55 Å [SrO₆ octahedron, angles 85 to 95°]", "Ga": "6 O at 1.99 Å [GaO₆ octahedron, angles 81 to 97°]", "At": "6 O at 2.00 Å", "O": "1 Ga at 1.99 Å, 1 At at 2.00 Å (Ga–O–At 99°) and 1 Sr at 2.55 Å"}, "lowest_mixture_of_other_formulas": [{"formula": "SrAt2O6", "space_group": "P-1", "share_of_atoms": 0.5, "formation_energy_eV_per_atom": -1.115, "structure_is_by_analogy": true}, {"formula": "SrGa2O4", "space_group": "P2_1/c", "share_of_atoms": 0.389, "formation_energy_eV_per_atom": -2.46, "structure_is_from": "the Materials Project"}, {"formula": "O2", "space_group": "C2/m", "share_of_atoms": 0.111, "formation_energy_eV_per_atom": -0.028, "structure_is_from": "the Materials Project"}], "energy_above_that_mixture_meV_per_atom": 64}, "notes_on_the_results": {"notes": ["Through its 6 O, Sr shares corners with 6 Ga and 6 At. Through its 6 O, Ga shares edges with 3 At, and corners with 6 Sr. Through its 6 O, At shares edges with 3 Ga, and corners with 6 Sr.", "The formation energy is relative to fcc Sr (ferromagnetic in r²SCAN, unlike the real metal; the moments lower that metal by about 8 meV per Sr atom), α-Ga, solid At₂ (a calculated form, as the solid has never been made) and O₂ molecules.", "The relaxed crystal is itself among the listed phases, one built by analogy with a form of SrGaIO₆.", "No moments survive from a start with parallel spins.", "The band gap is indirect, from a point near k = (0.2, 0.16, 0.39) to Γ. The least direct gap lies at Γ. Here k is in the reciprocal axes of the conventional cell."]}, "run_times": {"relaxation_and_ground_state": ["The learned potential PET-MAD, first guess at the structure, which DFT may not use (18 atoms): 9 s on 4 vCPUs (Intel Xeon).", "Our DFT code, r²SCAN single point, 3 runs (18 atoms): from 10 s (32 k-points) to 55 s (48 k-points, spin-polarised) on 4 vCPUs (Intel Xeon), summing to 94 s.", "Our DFT code, r²SCAN relaxation (18 atoms, 48 k-points, 7 steps): 75 s on 4 vCPUs (Intel Xeon).", "Our DFT code, r²SCAN single point with band energies, 3 runs (18 atoms, 48 k-points): from 23 s (bands at 12 k-points) to 32 s (bands at 36 k-points) on 4 vCPUs (Intel Xeon), summing to 80 s.", "Our DFT code, r²SCAN+SOC single point with band energies (18 atoms, 32 k-points, bands at 9 k-points): 41 s on 16 vCPUs (Intel Xeon).", "Together these used 28 vCPU-minutes."]}}